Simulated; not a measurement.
{"formula": "C12H10Cu3I3N6", "space_group": "P-1", "property": "refractive index and optical absorption", "method": {"name": "r²SCAN+rVV10 by independent particles, moved to HSE06's gap, without excitons, local fields, phonons or spin–orbit coupling", "program": "dft", "known_error": "In our tests on 54 crystals with direct gaps over 1.2 eV, it missed the refractive index measured below the gap by 3% on average, while Abbe numbers were about a quarter too high, and absorption near the edge was often only half the measured."}, "notes": ["Local fields would lower the index and the absorption most for light polarised perpendicular to its layers. In our tests on four layered semiconductors, that index less the one within the layers was 0.2 to 0.6 too high, so a large birefringence may be half the real one, and a small one many times too small or of the wrong sign. If p, d or f levels of I form a band edge, spin–orbit coupling mixes them, which can brighten a weak or forbidden transition, though not one that parity forbids, and can shrink the spread between polarisations.", "The onsets share the error of HSE06's gap. In our tests on 80 compounds of Cu or Ag, HSE06 missed the measured gap by 0.35 eV on average, and was usually too narrow.", "Coordinates of k are in the reciprocal axes of the conventional cell.", "The remaining notes are on the crystal's structure and ground state.", "r²SCAN binds monovalent Cu in halides too weakly against divalent Cu and the metal, by 0.3 to 0.5 eV for each Cu atom in our tests against measurement. So it makes the real CuCl, CuBr and CuI unstable, and halides with less Cu too stable.", "r²SCAN+rVV10 puts Cu's and Ag's filled d levels too high, so such a compound's gap is typically 0.6 to 1.1 eV too narrow, and can close."], "caution": "Some of these results are doubtful; see the notes after them.", "structure": {"cell": {"a": 7.328, "b": 7.7, "c": 15.88, "alpha": 78.82, "beta": 88.84, "gamma": 89.67}, "sites": [["Cu", "2i", 0.1648, 0.2715, 0.1752], ["Cu", "2i", 0.1799, 0.4272, 0.3751], ["Cu", "2i", 0.2661, 0.9914, 0.2706], ["C", "2i", 0.1305, 0.3803, 0.7115], ["C", "2i", 0.155, 0.4891, 0.8281], ["C", "2i", 0.1586, 0.2776, 0.6446], ["C", "2i", 0.1624, 0.3699, 0.56], ["C", "2i", 0.1758, 0.0937, 0.6599], ["C", "2i", 0.1939, 0.3962, 0.9855], ["C", "2i", 0.1949, 0.0113, 0.59], ["C", "2i", 0.1962, 0.1127, 0.508], ["C", "2i", 0.2153, 0.5224, 0.9105], ["C", "2i", 0.2908, 0.6861, 0.9151], ["C", "2i", 0.321, 0.5817, 0.0656], ["C", "2i", 0.3473, 0.7143, 0.9939], ["N", "2i", 0.015, 0.5145, 0.7068], ["N", "2i", 0.0298, 0.5827, 0.7804], ["N", "2i", 0.1802, 0.2903, 0.4925], ["N", "2i", 0.2197, 0.3609, 0.7874], ["N", "2i", 0.2431, 0.426, 0.0622], ["N", "2i", 0.3565, 0.2408, 0.8193], ["H", "2i", 0.1323, 0.2684, 0.9849], ["H", "2i", 0.1547, 0.5134, 0.5459], ["H", "2i", 0.1709, 0.0161, 0.7245], ["H", "2i", 0.2086, 0.8689, 0.5986], ["H", "2i", 0.212, 0.0519, 0.4522], ["H", "2i", 0.3084, 0.7854, 0.8572], ["H", "2i", 0.2961, 0.1202, 0.8385], ["H", "2i", 0.3631, 0.5996, 0.1284], ["H", "2i", 0.4109, 0.8371, 1.0008], ["H", "2i", 0.448, 0.2349, 0.7703], ["I", "2i", 0.1049, 0.9666, 0.133], ["I", "2i", 0.3415, 0.7308, 0.3868], ["I", "2i", 0.4312, 0.2758, 0.287]], "relaxed_in": "r²SCAN+rVV10", "starting_structure": "a measured one from the Crystallography Open Database"}, "values": {"refractive_index_at_long_wavelengths": 2.0, "electronic_permittivity": 3.99, "refractive_index_at_589_nm": 2.11, "refractive_index_at_589_nm_by_polarisation": {"at 12° from a": 1.91, "at 19° from b": 2.16, "at 9° from c": 2.24}, "birefringence_at_long_wavelengths": 0.281, "birefringence_at_589_nm": 0.334, "abbe_number": null, "onset_of_direct_absorption_at_1_per_μm_eV": 2.75, "onset_above_band_gap_eV": 0.11, "onset_of_direct_absorption_at_10_per_μm_eV": 3.14, "direct_absorption_at_589_nm_per_μm": 0, "efficiency_of_an_ideal_solar_cell_0.5_μm_thick_by_direct_absorption_percent": 7.7}, "ground_state": {"method": "r²SCAN+rVV10", "program": "dft", "energy_above_hull_meV_per_atom": 238, "magnetic_order": "none"}, "notes_on_the_results": {"notes": ["Every transition is moved up by 1.05 eV, which makes the least direct gap 2.71 eV, as in HSE06. The band gap in HSE06 is 2.64 eV, and without phonons nothing is absorbed between the two.", "The transition across r²SCAN+rVV10's least direct gap, at the zone-boundary point k = (0.5, 0, 0.5), is forbidden or nearly so: its Kane energy 2|p|²/m is under 0.01 eV. The first transition at that point whose mean Kane energy is 1 eV or more lies 2.47 eV higher.", "Some polarisation reaches 1 per μm at 2.73 eV, and at 2.87 eV all of them do, a spread of 0.14 eV. The first polarisation lies at 41° from c and the last at 36° from a, 78° apart.", "Up to 10 eV, the mean ε₂, smoothed by 0.1 eV, has peaks of 2.0 at 3.6 eV, 3.8 at 7.3 eV and 3.4 at 9.2 eV.", "The mean index rises by 0.1288 from 656 to 486 nm, for an Abbe number of 8.6, which doesn't count, since the crystal absorbs at or near those wavelengths.", "Sunlight (AM1.5G) offers 4.6 mA/cm² above the band gap of 2.64 eV, of which a film 500 nm thick on a mirror, with no reflection at its front, absorbs 3.6 by direct transitions. With only the radiative loss of a perfect absorber with that gap, a film's efficiency would be 7.7%.", "Spin–orbit coupling, which is left out, narrows the least direct gap by 0.06 eV, and may move the onsets by as much.", "The remaining notes are on the crystal's structure and ground state.", "Its volume ends 6% smaller than in the measured structure from which it began. The calculation leaves out thermal and zero-point expansion."]}, "run_times": {"this_property": ["HSE06 single point with band energies (68 atoms, 9 k-points, bands at 7 k-points): 65 s on 32 vCPUs (Intel Xeon).", "r²SCAN+rVV10 single point with independent-particle optics (68 atoms, 24 k-points, 12-point k-mesh for the optics, 388 bands, k·p interpolation between the k-points): 49 s on 16 vCPUs (AMD EPYC).", "r²SCAN+rVV10 single point with independent-particle optics (68 atoms, 24 k-points, 1 k-point for the optics, 94 empty bands): 72 s on 16 vCPUs (AMD EPYC).", "Together these used 67 vCPU-minutes."]}}